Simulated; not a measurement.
{"formula": "Sr2Si2Se5", "space_group": "P2_1/c", "property": "point defect", "of": {"defect": "O on Se's site", "site": ["Se", "4e", 0.0937, 0.0845, 0.9386]}, "method": {"name": "r²SCAN+rVV10 supercell at one k-point, searched from several starting structures in PBEsol, corrected for its size, and set against HSE06's band edges", "program": "VASP 6.6.1, with our DFT code for the band edges and the permittivity, and pydefect 0.10.1 for the correction"}, "notes": ["An electron that might trap itself beside it wasn't sought. Only the nearest neighbours are listed, so longer bonds may be left out. HSE06 often makes so wide a gap too narrow, by a few tenths of an eV or, in the widest, by over 2 eV, so levels may lie further from one edge or both than is given, and one just inside the true gap may be missed. The edges' error also passes into the formation energies of charged states, and of those with a shallow or localised carrier.", "The remaining notes are on the crystal's structure and ground state.", "The gap in r²SCAN+rVV10 is typically 20 to 30% too narrow, by our tests."], "caution": "Some of these results are doubtful; see the notes after them.", "structure": {"cell": {"a": 8.367, "b": 12.18, "c": 12.033, "beta": 130.97}, "sites": [["Sr", "4e", 0.0165, 0.1614, 0.4681], ["Sr", "4e", 0.4546, 0.6987, 0.521], ["Si", "4e", 0.161, 0.0507, 0.1583], ["Si", "4e", 0.49, 0.0174, 0.6911], ["Se", "4e", 0.0735, 0.2001, 0.2193], ["Se", "4e", 0.0937, 0.0845, 0.9386], ["Se", "4e", 0.2602, 0.5557, 0.9646], ["Se", "4e", 0.3311, 0.5086, 0.2872], ["Se", "4e", 0.4732, 0.7055, 0.7935]], "relaxed_in": "r²SCAN+rVV10", "starting_structure": "a guess, made by putting other elements into another crystal's structure, and relaxing or resizing it with learned potentials"}, "values": {"host_band_gap_eV": 2.85, "stable_charges": [0, -2], "transition_levels": [{"charges": "0/-2", "above_valence_band_eV": 2.26, "below_conduction_band_eV": 0.59}], "formation_energy_with_fermi_level_at_valence_band_top_eV": {"0": 0.98, "-2": 5.5}, "formation_energy_with_fermi_level_in_mid_gap_eV": 0.98, "growth_for_these_energies": {"favours_the_defect": "most", "chemical_potentials_from_elements_at_0_K_eV": {"O": -4.58, "Se": -0.86}, "in_equilibrium_with": ["elemental Si", "solid Sr₂SiSe₄ from our own calculations", "solid SiO₂ from the Materials Project"]}}, "ground_state": {"method": "r²SCAN+rVV10", "program": "our DFT code", "energy_above_hull_meV_per_atom": 0, "magnetic_order": "none"}, "notes_on_the_results": {"notes": ["Charges from +2 to −2 were calculated, in a supercell of 72 atoms whose images lie 12.0 Å apart. There, at one mean-value k-point, away from Γ, VASP relaxed 19 defect structures with PBEsol, and then, with r²SCAN+rVV10, the best at each charge that the defect held. A relaxation stops, often at its first step in the second functional, once it is predicted to gain under 4 meV more in the first or 8 meV in the second, and that gain is counted. One that runs out of steps may have up to 50 meV left. The size correction (after Kumagai and Oba) uses a static permittivity of 10.3 to 12.6 by axis. Of three sites it is on the one that is lowest at a charge of 0, by 0.51 and 0.55 eV in PBEsol. Its other charges were started only there, and on another site its levels may differ. Of the five sites that Se has, only three were calculated.", "Aligned by the mean electrostatic potential, HSE06's valence-band top lies 0.31 eV below r²SCAN+rVV10's, and its conduction-band bottom 0.19 eV above r²SCAN+rVV10's, whose gap is 2.35 eV with the supercell's settings. Unless it is said below, a deep level stays put while those edges move, so its depth changes by that edge's shift.", "The level (0/−2) takes more than one electron at once (negative U), and there the charge −1 lies 1.30 eV higher.", "At a charge of 0, it has 2 Si at 1.70 Å, where Se had 2 Si at 2.31 to 2.35 Å, and lies 0.8 Å off the site. At a charge of −2, it has 1 Si at 1.60 Å, where Se had 2 Si at 2.31 to 2.35 Å (of which 1 Si is now 3.35 Å away), and lies 1.1 Å off the site, and one Si atom has moved 1.1 Å towards the defect's site. At a charge of +1 the defect has the localised hole. It is shared by two Se, which close from 3.73 to 3.22 Å and hold 37% of its orbital each.", "The following capture's numbers are only for information, and aren't settled, since the energy of one of its two charges isn't. At a charge of +1 the defect can capture an electron from the conduction-band bottom, which frees 2.58 eV. The atoms then move, by 5.5 amu^½ Å in mass-weighted distance, and give 0.65 eV to phonons, so the emission peaks at 1.93 eV. Of that relaxation, 0.12 eV is the correction for the cell's size, mostly for the ions' polarisation beyond it. The motion and its forces are only those within the cell. By the forces that set off that motion, the phonons' mean energy is 22 meV, and so the Huang–Rhys factor is 30. That makes the band 0.28 eV wide at half its height in the cold, and 0.44 eV at 300 K. The two states' parabolas cross 1.4 eV up, which is the classical barrier to capture without light. Any error in HSE06's gap passes into these energies.", "A hole traps itself beside it by 0.27 eV, and in the perfect crystal by 0.20 eV, so the defect hardly binds it, and the energy and levels at a charge of +1 aren't counted.", "These numbers aren't settled, and are only for information. With the Fermi level at the valence-band top, the formation energy came out at 2.47 eV at a charge of +2 and 0.71 eV at +1. A localised carrier's energy is from an orbital of the distorted cell without it, and moves with its band edge from r²SCAN to HSE06. Counted from the valence-band top, the runs put the level (+1/0) at 0.27 eV.", "With the Fermi level at the valence-band top, the formation energy is 4.54 eV at a charge of −1. By these runs that charge is never stable.", "O₂ is taken as no richer than at 1000 K and 1 bar, and all else is at 0 K. With the Fermi level less than 0.10 eV below the conduction-band bottom its energy is below zero, so it would form until it had pushed the Fermi level back."], "on_the_method": {"known_error": "This sort of defect wasn't checked systematically, but donors' levels deeper than 0.1 eV were 0.4 eV from measured ones on average, and anion vacancies' 0.6 eV; formation energies were 0.5 eV off for Schottky and Frenkel pairs, nearly all in halides, and a like calculation of neutral oxygen vacancies was 0.8 eV off."}}, "run_times": {"this_property": ["Our DFT code, r²SCAN single point (36 atoms, 12 k-points): 27 s on 4 vCPUs (AMD EPYC).", "Our DFT code, r²SCAN single point (36 atoms, 54 k-points): 24 s on 16 vCPUs (AMD EPYC).", "Our DFT code, r²SCAN single point with band energies, 4 runs (36 atoms): from 17 s (12 k-points, bands at 15 k-points) to 50 s (12 k-points, bands at 55 k-points) on 16 vCPUs, summing to 2.3 min.", "Our DFT code, HSE06 single point with band energies (36 atoms, 8 k-points, bands at 6 k-points): 12 min on 32 vCPUs (Intel Xeon).", "Our DFT code, r²SCAN DFPT Γ-point phonons, permittivity and Born charges with their ground state (36 atoms, 24 k-points, further k-points of its own for the field's response): 7.5 min on 16 vCPUs (Intel Xeon).", "pydefect, finite-size charge corrections, 29 runs: 2 to 4 s each on 4 vCPUs, summing to 75 s.", "Its runs, timed or not, include those on the perfect crystal, and any on an element, but not those behind its hull of competing phases."]}}